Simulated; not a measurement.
{"formula": "ScTeS", "space_group": "Cmcm", "property": "phonon-limited electrical resistivity", "method": {"name": "Harmonic phonons and their coupling to the electrons by linear response in PBEsol, with spin–orbit coupling, and then the Boltzmann equation, whose result our own script scales to the converged plasma energy", "program": "dft", "known_error": "In our tests on 16 heavy metals it gave 0.6 to 1.3 times the measured resistivities, and typically 0.85 times."}, "notes": ["Te and S are ordered here on sites with like surroundings, over which a real sample may mix them at random. The resistivity is the ordered model's. Scattering by disorder is left out, and can far outweigh the phonons', so the disordered alloy's may be many times higher.", "The mesh of phonons stands for a supercell 12 Å wide. The electrons' smearing of 0.4 eV, with which the phonons were calculated, can hide a weak charge-density wave. For the sums over the Fermi surface, the phonons and their coupling were interpolated onto a much denser mesh.", "The resistivity that is given without an axis is the inverse of the conductivity's mean over directions, the mean free path is a mean too, and the plasma energy a root mean square.", "In our tests on 19 superconductors, which were without spin–orbit coupling, λ in PBEsol missed the value inferred from experiment by a factor of 1.4 on average.", "It's in PBEsol since we don't run r²SCAN's linear response with spin–orbit coupling."], "caution": "Some of these results are doubtful; see the notes after them.", "values": {"resistivity_300K_microohm_cm": 23, "resistivity_by_axis_300K_microohm_cm": {"a": 75, "b": 180, "c": 9.2}, "resistivity_rise_300K_percent_per_K": 0.37, "resistivity_77K_microohm_cm": 3.7, "resistivity_of_8nm_wire_along_best_of_three_axes_300K_microohm_cm": 11, "current_weighted_mean_free_path_300K_nm": 8.8, "drude_lifetime_300K_fs": 13, "electronic_thermal_conductivity_by_wiedemann_franz_300K_W_per_m_K": 31, "plasma_energy_eV": 4.0, "plasma_energy_by_axis_eV": {"a": 2.3, "b": 1.4, "c": 6.3}, "root_mean_square_fermi_speed_1e6_m_per_s": 0.67, "states_of_both_spins_at_fermi_level_per_eV_per_atom": 0.32, "electron_phonon_coupling_lambda": 0.32, "transport_electron_phonon_coupling": 0.33, "phonon_energy_below_which_half_of_the_transport_coupling_lies_meV": 17, "phonon_energy_below_which_half_of_the_resistivity_at_77K_lies_meV": 9.9}, "structure": {"cell": {"a": 3.973, "b": 14.435, "c": 5.215}, "sites": [["Sc", "4c", 0, 0.1925, 0.25], ["Te", "4c", 0, 0.5398, 0.25], ["S", "4c", 0, 0.8059, 0.25]], "relaxed_in": "r²SCAN+rVV10", "starting_structure": "a calculated one from the Alexandria database"}, "ground_state": {"method": "r²SCAN+rVV10", "program": "dft", "energy_above_hull_meV_per_atom": 92, "magnetic_order": "none"}, "notes_on_the_results": {"notes": ["A separate calculation in r²SCAN, without spin–orbit coupling, gave 36 μΩ cm at 300 K, so either value may be well off.", "The values aren't for the structure given, but for the one to which it relaxes again in PBEsol without dispersion forces or spin–orbit coupling, where its volume is 3.3% smaller.", "In μΩ cm, the resistivity is 1207 times the transport coupling, λ_tr, over the square of the plasma energy in eV, times 0.95 for how fully 300 K excites the phonons, and times 0.97 for the rest: the current favours the states that scatter least, and the bands change within kT of the Fermi level. The rise with temperature and the value at 77 K are by Ziman's formula, which at 77 K lay 10 to 80% above the full Boltzmann equation in our tests.", "The wire is a square one along c, the best of three directions at right angles, whose walls scatter every electron diffusely. Wires in other directions may differ: in our two tests on cubic metals, they gave up to 7% more in NiAl, and about twice as much in ReO₃.", "The mean free path isn't scaled to the converged plasma energy, and its convergence with the mesh for the Fermi surface wasn't checked. With an eighth of the points on the mesh for the Fermi surface, the resistivity comes out within 1%, and the wire's differs by 1%. The full mesh's density of states is within 3% of the converged one. The phonons' own mesh wasn't refined. The phonons were calculated directly at none of the wavevectors that would double the primitive cell, so an instability there could be missed."]}, "run_times": {"this_property": ["PBEsol single point, 2 runs (6 atoms): 7 s (72 k-points) and 9 s (640 k-points) on 4 vCPUs (Intel Xeon).", "PBEsol relaxation, 2 runs (6 atoms): 8 s (288 k-points, 6 steps) and 9 s (640 k-points, 4 steps) on 4 vCPUs (AMD EPYC 9R45).", "PBEsol+SOC DFPT electron–phonon coupling with its ground state, Boltzmann resistivity and Eliashberg equations (6 atoms, 405 k-points, 15-point q-mesh, 7,680-point fine k- and q-mesh): 64 min on 60 vCPUs (Intel Xeon).", "Together these used 64 vCPU-hours."]}}